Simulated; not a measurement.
{"material": "amorphous SiO₂/largely crystalline HfO₂ with an oxide layer of 75% C and 25% La", "family": "dipole layers between amorphous silica and largely crystalline hafnia", "design": {"dopant": "La", "codopant": "C", "share": 75}, "added_cations_1e14_per_cm2": {"C": 5.44, "La": 1.81}, "method": "Learned potentials made this structure. NEP89 quenched the two films, and PET-MAD relaxed them, and then, with every mass set to 25 u, melted the middle of the stack at 5000 K, held it at 3200 K for 4.5 ps, cooled it to 1400 K in 9 ps and then to 100 K, and relaxed it. r²SCAN at 500 eV (PAW, Γ point, dipole correction) then relaxed it for up to 12 steps, towards 0.12 eV/Å. Atoms tagged 0 stayed where the potentials put them, and those tagged 2 moved as one body. The undoped stacks' and crystalline oxides' values were calculated beforehand in the DFT code, with the same PAW files. A threshold shift is the vacuum step of a blank, which is the same stack with a layer of HfO₂, less this stack's. In trials with C alone, no chain of bonds joined the silica to the hafnia in 12 of 16 cells. The shift of such a cell is that of two separate faces with the oxide between them, and not of a bonded gate stack. About half of the carbon was free CO₂.", "check_against_measurements": "This method missed its check: for six elements, differences between mean shifts were 0.32 V off, where 0.25 was allowed and predicting no change gives 0.44. That supports a large change's direction, and not its size. The other quantities are unchecked.", "limits": "There is no silicon channel, gate metal or fixed charge, and the layer was put at the interface by hand. The potentials have no explicit long-range electrostatics. PET-MAD's energies favour large dipoles more than r²SCAN's do, so it probably exaggerates differences between layers. The slab's free faces can set its gap. The melt's height is fixed by an assumed volume for each oxide, which the added thickness mostly repeats.", "note": "This is one small glass. Its step scatters from glass to glass by 0.6 to 1.2 V, depending on the layer, so only the mean of many is a prediction. A state's shares are as the DFT code divides it among the atoms, and another division would give other shares.", "zero_of_the_shifts": "The blank only adds HfO₂ to HfO₂, which should shift nothing, yet its vacuum step lies 0.26 ± 0.05 V from that of the stack with no layer, for an unknown cause. So the zero of these shifts is unsure by about that much, and those from the blank were mostly more negative than the measured ones.", "r2SCAN": {"vacuum_step_hafnia_less_silica_eV": -3.062, "slab_gap_eV": 2.734, "highest_filled_state_shares": {"O": 0.95, "Si": 0.04, "Hf": 0.0, "C": 0.0, "La": 0.01}, "lowest_empty_state_shares": {"O": 0.39, "Si": 0.0, "Hf": 0.61, "C": 0.0, "La": 0.0}, "threshold_shift_V": 1.6, "largest_force_left_eV_per_angstrom": 0.239, "dopants": {"C": {"effective_coordination_number": 2.16, "oxygen_bond_angstrom": 1.181, "share_of_its_oxygens_on_Si": 0.0, "share_of_its_oxygens_on_Hf": 0.31}, "La": {"effective_coordination_number": 4.83, "oxygen_bond_angstrom": 2.383, "share_of_its_oxygens_on_Si": 0.45, "share_of_its_oxygens_on_Hf": 0.27}}, "Si_O_Si_bridges": 46, "oxygens_on_one_Si": 4, "O_O_bonds": 0}, "structure_from_the_learned_potentials": {"cell_angstrom": [10.5, 10.5, 30.0], "elements": "O Si O O O O O O O O O O O Si Si Si O O Si Si O O O O Si Si O Si Si O Si O Si O O O O Si O Si Si O O O Si O O O O O Si O O O O O O O Si O Si O Si O O Si Si Si Si O O O Hf O O Hf Hf O O O O O O O O O O O O Hf O O O Hf O Hf O O O O O O Hf O Hf O O Hf Hf Hf O O Hf O O O Hf Hf O O O O Hf O Hf Hf O Hf O Hf O Hf O O Hf Hf O O O Hf O O O Hf C O La O O C O C C O O O O O C O O La O O O O C", "tags": "01100111000100001100110111110001100100111000001010010110000111100011001111121122222111212221111211212221112211212222112211212122112221122211121211111111111111111111111", "positions_angstrom": [[9.02, 7.674, 6.011], [9.901, 8.068, 11.31], [3.115, 7.048, 10.712], [6.569, 7.898, 8.621], [5.704, 0.952, 7.663], [3.025, 8.759, 12.564], [7.148, 6.557, 12.664], [2.797, 1.725, 9.53], [7.184, 9.766, 6.073], [5.627, 4.313, 5.445], [6.888, 3.154, 7.33], [1.143, 2.755, 11.129], [9.786, 10.264, 5.971], [10.114, 6.482, 6.349], [3.222, 9.884, 6.291], [6.782, 3.162, 5.702], [9.947, 7.001, 12.618], [1.991, 6.452, 13.153], [4.653, 4.762, 6.711], [9.652, 3.538, 5.986], [5.717, 6.13, 10.351], [0.6, 7.615, 10.337], [3.261, 10.345, 7.843], [5.798, 2.862, 9.679], [5.933, 5.856, 11.946], [1.83, 6.719, 9.812], [2.09, 9.822, 10.135], [0.454, 5.938, 13.364], [9.175, 4.836, 8.608], [6.327, 1.685, 5.211], [5.993, 0.391, 6.139], [7.102, 10.081, 10.141], [3.108, 9.923, 11.432], [0.166, 2.249, 5.844], [3.303, 5.57, 6.286], [0.233, 4.605, 12.471], [5.41, 5.811, 7.677], [2.508, 6.942, 6.703], [4.614, 10.022, 10.859], [5.46, 2.933, 11.263], [7.736, 8.814, 9.338], [2.224, 7.022, 8.296], [3.272, 8.268, 6.211], [9.987, 6.098, 7.941], [8.67, 9.215, 6.502], [1.891, 0.118, 5.67], [8.556, 7.864, 10.38], [4.352, 3.371, 7.547], [6.046, 1.527, 11.805], [10.084, 5.055, 5.539], [0.534, 0.724, 6.373], [9.66, 4.275, 10.045], [1.067, 7.062, 5.992], [2.701, 0.86, 12.096], [6.081, 4.205, 12.042], [8.748, 9.251, 8.123], [8.274, 3.358, 5.13], [9.363, 3.619, 7.569], [5.638, 2.512, 8.136], [3.847, 3.116, 11.467], [6.103, 10.429, 11.403], [4.574, 6.409, 12.723], [0.503, 4.215, 10.929], [4.597, 10.316, 5.571], [0.81, 0.624, 8.003], [6.348, 6.304, 8.877], [2.621, 2.144, 11.092], [3.198, 7.139, 12.322], [2.168, 0.381, 8.893], [7.698, 5.417, 8.872], [6.482, 9.65, 12.734], [1.538, 5.149, 10.104], [0.257, 7.479, 19.617], [10.494, 0.816, 20.355], [7.149, 8.825, 21.082], [1.979, 0.808, 24.438], [1.732, 10.218, 20.726], [2.057, 6.474, 19.23], [3.728, 7.207, 24.869], [3.728, 10.014, 24.81], [7.226, 10.016, 24.818], [7.23, 1.957, 24.868], [3.728, 4.765, 24.815], [8.916, 3.286, 19.39], [7.204, 3.709, 21.246], [9.865, 5.773, 18.892], [8.968, 4.811, 22.862], [5.61, 3.707, 19.183], [8.977, 7.533, 23.054], [8.977, 0.811, 24.44], [5.477, 10.059, 22.856], [7.227, 0.925, 21.275], [8.081, 0.644, 18.976], [5.595, 10.156, 20.79], [1.877, 8.906, 19.256], [1.978, 6.059, 24.442], [8.967, 8.464, 19.244], [3.78, 3.648, 21.167], [8.967, 10.06, 22.856], [1.447, 0.541, 15.253], [7.226, 4.767, 24.823], [5.477, 4.811, 22.861], [5.479, 0.81, 24.442], [5.194, 1.235, 19.638], [5.596, 5.111, 20.698], [3.694, 9.17, 21.157], [3.728, 1.955, 24.868], [0.229, 3.396, 23.342], [0.447, 2.541, 19.28], [2.007, 5.108, 20.775], [1.976, 4.807, 22.86], [7.41, 6.136, 20.51], [3.73, 8.645, 23.339], [1.979, 2.28, 23.05], [5.478, 7.532, 23.056], [1.976, 10.056, 22.855], [3.695, 7.66, 19.633], [9.086, 4.913, 20.654], [0.226, 10.015, 24.808], [0.229, 7.207, 24.868], [8.987, 2.982, 14.652], [3.809, 2.214, 17.098], [0.229, 8.644, 23.338], [7.569, 6.117, 17.657], [7.228, 3.4, 23.345], [8.815, 10.138, 20.556], [7.23, 7.209, 24.87], [3.729, 3.396, 23.342], [0.345, 3.668, 21.113], [7.151, 2.232, 19.741], [0.23, 1.956, 24.867], [8.977, 6.061, 24.445], [5.48, 2.283, 23.056], [0.154, 8.914, 21.205], [7.003, 7.659, 19.127], [5.479, 6.06, 24.446], [8.978, 2.284, 23.054], [0.227, 4.765, 24.813], [3.456, 7.832, 17.094], [3.8, 2.712, 19.406], [2.364, 1.31, 19.671], [1.978, 7.53, 23.052], [5.368, 8.935, 19.192], [7.228, 8.65, 23.342], [4.19, 1.392, 16.355], [1.237, 7.98, 16.451], [9.594, 4.68, 16.675], [0.174, 2.839, 17.405], [9.678, 9.395, 12.139], [5.613, 4.496, 15.998], [2.112, 3.83, 19.153], [7.514, 6.991, 16.683], [8.978, 2.555, 13.563], [6.516, 3.764, 16.016], [7.028, 8.135, 17.014], [9.77, 10.267, 15.092], [7.975, 6.692, 15.556], [5.271, 6.449, 19.152], [2.344, 7.908, 16.76], [3.763, 6.261, 21.119], [0.261, 6.231, 21.179], [8.034, 8.379, 13.622], [0.118, 5.662, 14.898], [4.689, 5.187, 15.991], [4.582, 0.601, 15.627], [8.965, 2.096, 12.513], [0.362, 0.157, 15.162]]}, "structure_after_r2SCAN": {"cell_angstrom": [10.5, 10.5, 30.0], "elements": "O Si O O O O O O O O O O O Si Si Si O O Si Si O O O O Si Si O Si Si O Si O Si O O O O Si O Si Si O O O Si O O O O O Si O O O O O O O Si O Si O Si O O Si Si Si Si O O O Hf O O Hf Hf O O O O O O O O O O O O Hf O O O Hf O Hf O O O O O O Hf O Hf O O Hf Hf Hf O O Hf O O O Hf Hf O O O O Hf O Hf Hf O Hf O Hf O Hf O O Hf Hf O O O Hf O O O Hf C O La O O C O C C O O O O O C O O La O O O O C", "tags": "01100111000100001100110111110001100100111000001010010110000111100011001111121122222111212221111211212221112211212222112211212122112221122211121211111111111111111111111", "positions_angstrom": [[9.02, 7.674, 6.011], [9.962, 8.182, 11.219], [3.08, 7.106, 10.726], [6.569, 7.898, 8.621], [5.704, 0.952, 7.663], [3.046, 8.805, 12.576], [7.14, 6.536, 12.683], [2.779, 1.733, 9.534], [7.184, 9.766, 6.073], [5.627, 4.313, 5.445], [6.888, 3.154, 7.33], [1.115, 2.775, 11.151], [9.786, 10.264, 5.971], [10.114, 6.482, 6.349], [3.222, 9.884, 6.291], [6.782, 3.162, 5.702], [9.966, 7.088, 12.493], [1.979, 6.518, 13.174], [4.653, 4.762, 6.711], [9.652, 3.538, 5.986], [5.709, 6.141, 10.354], [0.568, 7.638, 10.205], [3.261, 10.345, 7.843], [5.784, 2.891, 9.675], [5.917, 5.866, 11.947], [1.829, 6.732, 9.798], [2.037, 9.842, 10.146], [0.425, 6.043, 13.293], [9.175, 4.836, 8.608], [6.327, 1.685, 5.211], [5.993, 0.391, 6.139], [7.04, 10.141, 10.075], [3.069, 9.954, 11.422], [0.166, 2.249, 5.844], [3.303, 5.57, 6.286], [0.229, 4.665, 12.467], [5.41, 5.811, 7.677], [2.508, 6.942, 6.703], [4.539, 10.06, 10.764], [5.409, 2.966, 11.244], [7.704, 8.86, 9.315], [2.224, 7.022, 8.296], [3.272, 8.268, 6.211], [9.987, 6.098, 7.941], [8.67, 9.215, 6.502], [1.891, 0.118, 5.67], [8.518, 7.996, 10.44], [4.352, 3.371, 7.547], [5.958, 1.548, 11.788], [10.084, 5.055, 5.539], [0.534, 0.724, 6.373], [9.664, 4.302, 10.051], [1.067, 7.062, 5.992], [2.689, 0.89, 12.098], [6.049, 4.212, 12.052], [8.748, 9.251, 8.123], [8.274, 3.358, 5.13], [9.363, 3.619, 7.569], [5.638, 2.512, 8.136], [3.802, 3.163, 11.455], [6.012, 10.474, 11.312], [4.553, 6.418, 12.718], [0.503, 4.241, 10.931], [4.597, 10.316, 5.571], [0.81, 0.624, 8.003], [6.348, 6.304, 8.877], [2.591, 2.164, 11.086], [3.196, 7.186, 12.329], [2.168, 0.381, 8.893], [7.698, 5.417, 8.872], [6.354, 9.667, 12.636], [1.556, 5.169, 10.133], [-0.281, 7.964, 19.164], [9.974, 1.279, 19.975], [6.604, 9.328, 20.654], [1.439, 1.322, 23.992], [1.211, 10.682, 20.284], [1.518, 6.957, 18.782], [3.188, 7.721, 24.424], [3.188, 10.528, 24.364], [6.687, 10.53, 24.372], [6.69, 2.471, 24.423], [3.189, 5.279, 24.37], [8.4, 3.782, 18.94], [6.663, 4.194, 20.796], [9.332, 6.257, 18.466], [8.429, 5.325, 22.416], [5.057, 4.216, 18.738], [8.437, 8.046, 22.608], [8.438, 1.324, 23.994], [4.937, 10.573, 22.411], [6.694, 1.421, 20.823], [7.577, 1.136, 18.547], [5.053, 10.656, 20.338], [1.336, 9.404, 18.789], [1.439, 6.573, 23.997], [8.43, 8.947, 18.844], [3.245, 4.143, 20.712], [8.428, 10.574, 22.41], [0.94, 0.974, 14.882], [6.686, 5.281, 24.378], [4.938, 5.325, 22.415], [4.94, 1.324, 23.996], [4.658, 1.747, 19.211], [5.049, 5.602, 20.254], [3.158, 9.658, 20.71], [3.188, 2.469, 24.422], [-0.311, 3.91, 22.896], [-0.068, 2.965, 18.897], [1.459, 5.598, 20.324], [1.436, 5.321, 22.414], [6.865, 6.63, 20.107], [3.19, 9.159, 22.893], [1.439, 2.794, 22.605], [4.939, 8.046, 22.611], [1.436, 10.57, 22.409], [3.151, 8.146, 19.172], [8.548, 5.408, 20.199], [-0.314, 10.528, 24.362], [-0.311, 7.721, 24.422], [8.42, 3.476, 14.176], [3.306, 2.619, 16.644], [-0.311, 9.158, 22.892], [6.99, 6.519, 17.329], [6.689, 3.914, 22.899], [8.284, 10.626, 20.116], [6.69, 7.722, 24.425], [3.189, 3.91, 22.896], [-0.2, 4.167, 20.699], [6.616, 2.724, 19.285], [-0.31, 2.47, 24.421], [8.437, 6.575, 24.0], [4.941, 2.796, 22.61], [-0.363, 9.389, 20.768], [6.466, 8.147, 18.718], [4.94, 6.574, 24.0], [8.439, 2.798, 22.608], [-0.313, 5.279, 24.367], [2.993, 8.289, 16.674], [3.258, 3.212, 18.931], [1.853, 1.801, 19.299], [1.438, 8.044, 22.607], [4.841, 9.435, 18.746], [6.688, 9.163, 22.896], [3.587, 1.727, 15.927], [0.825, 8.526, 15.865], [9.108, 4.959, 16.317], [-0.312, 3.069, 17.029], [9.845, 9.521, 12.05], [5.482, 4.7, 15.978], [1.56, 4.311, 18.715], [7.215, 7.413, 16.412], [8.576, 2.962, 13.133], [6.396, 3.978, 16.119], [6.708, 8.577, 16.628], [9.226, 10.782, 14.819], [7.952, 7.126, 15.433], [4.732, 6.948, 18.735], [1.904, 8.404, 16.255], [3.206, 6.764, 20.672], [-0.281, 6.729, 20.738], [8.026, 8.512, 13.362], [-0.014, 5.841, 14.818], [4.563, 5.375, 15.817], [3.88, 0.871, 15.226], [8.73, 2.41, 12.136], [-0.162, 0.63, 14.837]]}, "run_times": ["melt and quench of 2 cells with the learned potential PET-MAD, 64 runs (167 atoms): 2,798 to 6,594 s each on 4 vCPUs (AMD EPYC, Intel Xeon).", "r²SCAN relaxation, 121 runs (167 atoms): 194 to 1,022 s each on 16 vCPUs (AMD EPYC, Intel Xeon).", "HSE06 single point, 4 runs (167 atoms): 457 to 934 s each on 16 vCPUs (AMD EPYC, Intel Xeon)."]}